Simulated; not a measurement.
{"formula": "Rb3NaCr2O8", "space_group": "P-3m1", "property": "electric field gradients and quadrupole couplings", "method": {"name": "r²SCAN", "program": "dft", "known_error": "In our tests on 74 crystals, 83 quadrupole couplings of various elements lay typically 10% from the measured ones, and within 25% four times in five, though small ones can be far off."}, "notes": ["The gradients are for atoms at rest. Vzz is the tensor's principal value of largest size. A coupling is the size of eQVzz/h, for the isotope's tabulated quadrupole moment Q (Stone, IAEA, INDC(NDS)-0833, 2021). A site's number counts its element's sites in the structure's order.", "The remaining notes are on the crystal's structure and ground state.", "In a chromate or an alkali metal's vanadate, the gap in r²SCAN can be too wide, as four were by 15 to 23% in our tests."], "values": {"sites": {"Rb1": {"Vzz_1e21_V_per_m2": -4.53, "asymmetry": 0.0, "isotope": "87Rb", "quadrupole_coupling_size_MHz": 14.6, "highest_NQR_line_MHz": 7.31}, "Rb2": {"Vzz_1e21_V_per_m2": 0.59, "asymmetry": 0.0, "isotope": "87Rb", "quadrupole_coupling_size_MHz": 1.9, "highest_NQR_line_MHz": 0.952}, "Na": {"Vzz_1e21_V_per_m2": -0.43, "asymmetry": 0.0, "Vzz_axis": "along c", "isotope": "23Na", "quadrupole_coupling_size_MHz": 1.07, "highest_NQR_line_MHz": 0.536}, "Cr": {"Vzz_1e21_V_per_m2": -1.3, "asymmetry": 0.0, "isotope": "53Cr", "quadrupole_coupling_size_MHz": 4.72, "highest_NQR_line_MHz": 2.36}, "O1": {"Vzz_1e21_V_per_m2": 2.65, "asymmetry": 0.0, "isotope": "17O", "quadrupole_coupling_size_MHz": 1.64, "highest_NQR_line_MHz": 0.493}, "O2": {"Vzz_1e21_V_per_m2": 3.37, "asymmetry": 0.4, "isotope": "17O", "quadrupole_coupling_size_MHz": 2.08, "highest_NQR_line_MHz": 0.607}}}, "structure": {"cell": {"a": 5.952, "c": 7.759}, "sites": [["Rb", "1a", 0, 0, 0], ["Rb", "2d", "1/3", "2/3", 0.3324], ["Na", "1b", 0, 0, 0.5], ["Cr", "2d", "1/3", "2/3", 0.767], ["O", "2d", "1/3", "2/3", 0.9758], ["O", "6i", 0.1833, 0.8167, 0.6929]], "relaxed_in": "r²SCAN", "starting_structure": "a calculated one, made by putting other elements into a structure from the Materials Project or the Crystallography Open Database and relaxing it with the learned potential PET-OMat"}, "ground_state": {"method": "r²SCAN", "program": "dft", "energy_above_hull_meV_per_atom": 0, "magnetic_order": "none"}, "run_times": {"this_property": ["r²SCAN single point with electric field gradients (14 atoms, 240 k-points): 21 s on 4 vCPUs (Intel Xeon)."]}}